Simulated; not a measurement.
{"formula": "BaYMnTe4", "space_group": "P2_1/m", "property": "relaxed structure and formation energy", "method": {"name": "r²SCAN+rVV10", "program": "dft"}, "notes": ["A learned potential took the relaxation's first steps, and DFT finished it. No distortion of lower symmetry was looked for, except any that an order of spins or orbitals brings, so the crystal may be unstable against one.", "The hull is built from a list of measured and predicted phases of these elements, in the same method. Most of those were relaxed by a learned potential and then loosely by DFT, which in a few left the potential's cell as it was.", "In our tests the cohesive energies of 22 transition metals missed by 0.4 eV per atom on average, and a compound carries its elements' errors in proportion.", "A label such as Te1 counts that element's sites, in the structure's order.", "Our list of phases has no other structure of this formula, so none was compared.", "Without a U, the gap in r²SCAN+rVV10 of a compound with moments on an open d shell can be several times too narrow.", "r²SCAN+rVV10 can choose the wrong magnetic order, or give one to a crystal that really has none."], "caution": "Some of these results are doubtful; see the notes after them.", "values": {"formation_energy_eV_per_atom": -1.325, "energy_above_hull_meV_per_atom": 75, "cohesive_energy_eV_per_atom": 4.19, "band_gap_eV": 0.47, "gap_is_direct": true, "least_direct_gap_eV": 0.47, "density_g_per_cm3": 5.78, "volume_Å3_per_atom": 32.46, "magnetic_order": "antiferromagnetic", "kind_of_order_is_decided_in_this_method": true, "net_moment_μB_per_formula_unit": 0.0, "dimensions_of_bonding": 3, "is_polar": false, "nearest_neighbours_Å": {"Mn–Te": 2.61, "Y–Te": 3.11, "Ba–Te": 3.4}, "neighbours": {"Ba": "8 Te at 3.40 to 3.70 Å", "Y": "8 Te at 3.11 to 3.52 Å and 1 Mn at 3.46 Å", "Mn": "4 Te (2 at 2.61 and 2 at 2.67 Å) and 1 Y at 3.46 Å [MnTe₄, with angles of 79, 108, 117 and 120°]", "Te1": "1 Mn at 2.61 Å, 3 Y (1 at 3.11 and 2 at 3.52 Å) and 1 Ba at 3.40 Å", "Te2": "1 Mn at 2.61 Å, 1 Y at 3.16 Å and 3 Ba (1 at 3.44 and 2 at 3.56 Å)", "Te3": "1 Mn at 2.67 Å, 1 Te at 3.16 Å, 2 Y at 3.20 and 3.31 Å and 2 Ba at 3.58 and 3.70 Å"}, "lowest_mixture_of_other_formulas": [{"formula": "BaY2Te4", "space_group": "Pnma", "share_of_atoms": 0.5, "formation_energy_eV_per_atom": -1.85, "structure_is_from": "the Materials Project"}, {"formula": "Ba2MnTe3", "space_group": "Pnma", "share_of_atoms": 0.214, "formation_energy_eV_per_atom": -1.617, "structure_is_from": "the Materials Project"}, {"formula": "MnTe2", "space_group": "P-3m1", "share_of_atoms": 0.214, "formation_energy_eV_per_atom": -0.41, "structure_is_by_analogy": true}, {"formula": "MnTe", "space_group": "P4/nmm", "share_of_atoms": 0.071, "formation_energy_eV_per_atom": -0.568, "structure_is_from": "our own calculations"}], "energy_above_that_mixture_meV_per_atom": 75}, "structure": {"cell": {"a": 7.649, "b": 6.552, "c": 9.522, "beta": 107.76}, "sites": [["Ba", "2e", 0.242, 0.25, 0.0576], ["Y", "2e", 0.2659, 0.25, 0.5637], ["Mn", "2e", 0.7415, 0.25, 0.6786], ["Te", "2e", 0.5589, 0.25, 0.3978], ["Te", "2e", 0.5676, 0.25, 0.8762], ["Te", "4f", 0.0222, 0.5092, 0.7192]], "relaxed_in": "r²SCAN+rVV10", "before_relaxation": {"source": "a calculated one from the Alexandria database", "space_group": "P2_1/m", "cell": {"a": 7.754, "b": 6.526, "c": 9.652, "beta": 107.46}, "sites": [["Ba", "2e", 0.2452, 0.25, 0.0586], ["Y", "2e", 0.269, 0.25, 0.5621], ["Mn", "2e", 0.7388, 0.25, 0.6769], ["Te", "2e", 0.5618, 0.25, 0.3987], ["Te", "2e", 0.5631, 0.25, 0.8709], ["Te", "4f", 0.0194, 0.5083, 0.717]]}}, "notes_on_the_results": {"notes": ["Through its 8 Te, Ba shares faces with 2 Y, edges with 4 Ba, 2 Y and 3 Mn, and corners with 2 Ba, 4 Y and 2 Mn. Through its 8 Te, Y shares faces with 2 Ba, edges with 2 Ba, 4 Y and 4 Mn, and corners with 4 Ba and 2 Y. Through its 4 Te, Mn shares edges with 3 Ba and 4 Y, and corners with 2 Ba.", "The formation energy is relative to bcc Ba, hcp Y (ferromagnetic in r²SCAN+rVV10, unlike the real metal; the moments lower that metal by about 40 meV per Y atom), antiferromagnetic δ-Mn (lower in r²SCAN+rVV10 than its usual form) and trigonal Te.", "The MnTe₂ in the mixture lies 5 meV per atom below a measured form, which is in space group Pa-3 (COD 1011352).", "The MnTe in the mixture lies 12 meV per atom below its usual form, which is in space group P6_3/mmc (COD 1537607).", "In its magnetic order, a distortion strains the crystal by up to 1.0% and shifts atoms by up to 0.10 Å, which is averaged out in the structure that is given.", "Its gap is called direct or indirect in the zone of the magnetic cell, which is twice as large as the crystal's primitive cell and folds its bands. The calculation leaves out spin–orbit coupling, which may narrow or close its gap. In our tests on 257 tellurides, it took 0.2 eV off the gap in the median, and up to 0.6.", "Its bands and formation energy have no values with spin–orbit coupling, since the further runs for that didn't find the crystal's gap again, even without the coupling. In r²SCAN+rVV10 their gaps are 0.51 eV with it and 0.52 eV without it, on their own k-mesh."], "on_the_method": {"known_error": "On compounds with a large volume per atom in our tests, it missed measured formation enthalpies by 0.06 eV per atom and volumes by 1.7% on average. Its competing phases and elements may have used any of our builds. Put on one zero, their energies agreed within 0.13 meV per atom in nine of ten, but about one magnetic run in fifty ended in another state."}}, "run_times": {"relaxation_and_ground_state": ["The learned potential PET-OMat, first guess at the structure, which DFT may not use (14 atoms): 17 s on 4 vCPUs (AMD EPYC).", "r²SCAN+rVV10 single point (14 atoms, 24 k-points, spin-polarised): 21 s on 4 vCPUs (AMD EPYC).", "r²SCAN+rVV10 single point, 17 runs (spin-polarised): from 14 s (14 atoms, 100 k-points, light settings) to 42 s (28 atoms, 48 k-points, light settings) on 16 vCPUs, summing to 8.3 min.", "r²SCAN+rVV10 relaxation, 4 runs (spin-polarised): from 41 s (14 atoms, 90 k-points, 6 steps) to 2.7 min (28 atoms, 45 k-points, 10 steps) on 16 vCPUs, summing to 5.9 min.", "r²SCAN+rVV10 single point with band energies, 5 runs (28 atoms, spin-polarised): from 27 s (8 k-points, bands at 10 k-points) to 95 s (45 k-points, bands at 53 k-points) on 16 vCPUs (AMD EPYC), summing to 5.3 min.", "r²SCAN+rVV10+SOC single point with band energies (28 atoms, 8 k-points, bands at 10 k-points): 84 s on 16 vCPUs (AMD EPYC).", "Together these used 5.6 vCPU-hours."]}}